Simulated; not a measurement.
{"formula": "Ag2HgGeSe3S", "space_group": "Cm", "property": "Seebeck coefficient against doping and temperature", "of": {"carriers": "holes"}, "method": {"name": "Boltzmann equation at a constant relaxation time, on HSE06's bands with spin–orbit coupling, as our own script fitted them to its levels and r²SCAN's", "program": "The DFT code and BoltzTraP2 26.3.1", "known_error": "In our tests on 16 doped crystals with gaps under 1 eV in r²SCAN, it missed 66 measured coefficients by 20 μV/K in the median, and nine in ten by under 70."}, "notes": ["BoltzTraP2 interpolated the bands from 341 k-points that symmetry leaves distinct, and misses further points near the edges by about 1 meV.", "Each mass is that of one parabolic band with as many holes and the same conductivity or Seebeck coefficient. Those are of the holes alone, and count the undoped crystal's own among them.", "The values without an axis are for grains of all orientations side by side. In so low a symmetry the axes are the conductivity's principal ones, which are found anew at each doping and temperature.", "While one sign of carrier conducts, the coefficient depends on how the relaxation time changes with energy, and not on its length. The second set of values has scattering in proportion to the density of states, which in doped crystals missed measurements by more, nearly always falling short, and sometimes had the wrong sign.", "Doping only moves the Fermi level in the static crystal's bands, which is crude at 10²¹ per cm³. Phonon drag and polarons are left out, and whether the crystal can be so doped or so heated isn't calculated.", "The remaining notes are on the crystal's structure and ground state.", "r²SCAN+rVV10 puts Cu's and Ag's filled d levels too high, so such a compound's gap is typically 0.6 to 1.1 eV too narrow, and can close."], "caution": "Some of these results are doubtful; see the notes after them.", "values": {"net_doping_per_cm3": [1e+18, 1e+19, 1e+20, 1e+21], "seebeck_coefficient_microvolt_per_K": {"300 K": [457, 268, 129, 72], "600 K": [620, 425, 249, 122], "900 K": [490, 509, 322, 157]}, "seebeck_coefficient_with_scattering_by_density_of_states_microvolt_per_K": {"300 K": [359, 175, 36, 30], "600 K": [483, 293, 118, 43], "900 K": [-408, 317, 190, 67]}, "seebeck_coefficient_by_axis_microvolt_per_K": {"best conducting": {"300 K": [442, 252, 110, 66], "600 K": [593, 398, 224, 109], "900 K": [496, 485, 298, 142]}, "second": {"300 K": [478, 288, 135, 75], "600 K": [626, 430, 250, 127], "900 K": [485, 512, 324, 164]}, "third": {"300 K": [512, 330, 210, 79], "600 K": [706, 509, 319, 138], "900 K": [484, 562, 368, 174]}}, "conductivity_over_relaxation_time_1e18_per_ohm_m_s": {"300 K": [0.051, 0.49, 3.9, 27], "600 K": [0.036, 0.35, 3.3, 26], "900 K": [0.035, 0.29, 2.8, 24]}, "conductivity_over_relaxation_time_by_axis_1e18_per_ohm_m_s": {"best conducting": {"300 K": [0.1, 0.94, 6.7, 37], "600 K": [0.059, 0.58, 5.1, 34], "900 K": [0.05, 0.42, 3.9, 30]}, "second": {"300 K": [0.04, 0.4, 3.7, 26], "600 K": [0.032, 0.32, 3.0, 25], "900 K": [0.032, 0.26, 2.5, 22]}, "third": {"300 K": [0.012, 0.12, 1.4, 20], "600 K": [0.016, 0.16, 1.8, 20], "900 K": [0.024, 0.18, 1.9, 19]}}, "undoped_seebeck_coefficient_microvolt_per_K": {"600 K": -473, "900 K": -325}, "undoped_seebeck_coefficient_with_scattering_by_density_of_states_microvolt_per_K": {"600 K": -694, "900 K": -455}, "undoped_seebeck_coefficient_by_axis_microvolt_per_K": {"best conducting": {"600 K": -398, "900 K": -300}, "second": {"600 K": -492, "900 K": -330}, "third": {"600 K": -579, "900 K": -361}}, "undoped_conductivity_over_relaxation_time_1e18_per_ohm_m_s": {"600 K": 0.0012, "900 K": 0.036}, "undoped_conductivity_over_relaxation_time_by_axis_1e18_per_ohm_m_s": {"best conducting": {"600 K": 0.0016, "900 K": 0.046}, "second": {"600 K": 0.0011, "900 K": 0.034}, "third": {"600 K": 0.00092, "900 K": 0.028}}, "undoped_carriers_of_each_sign_per_cm3": {"600 K": 5500000000000000.0, "900 K": 1.8e+17}, "fermi_level_below_the_valence_band_top_eV": {"300 K": [-0.07, 0.0, 0.08, 0.23], "600 K": [-0.22, -0.1, 0.03, 0.21], "900 K": [-0.4, -0.23, -0.04, 0.18]}, "conductivity_mass_in_electron_masses": {"300 K": [0.56, 0.58, 0.72, 1.0], "600 K": [0.79, 0.8, 0.86, 1.1], "900 K": [0.98, 0.98, 1.0, 1.2]}, "seebeck_mass_in_electron_masses": {"300 K": [0.75, 0.79, 1.1, 2.5], "600 K": [1.3, 1.4, 1.6, 2.3], "900 K": [1.8, 1.8, 1.9, 2.2]}, "highest_power_factor_over_relaxation_time_1e10_W_per_m_K2_s": {"300 K": 14, "600 K": 39, "900 K": 59}, "doping_at_that_power_factor_per_cm3": {"300 K": 9e+20, "600 K": 1e+21, "900 K": 1e+21}, "seebeck_coefficient_at_that_power_factor_microvolt_per_K": {"300 K": 74, "600 K": 122, "900 K": 157}, "with_a_coefficient_of_at_least_100_microvolt_per_K": {"highest_power_factor_over_relaxation_time_1e10_W_per_m_K2_s": {"300 K": 11}, "doping_at_that_power_factor_per_cm3": {"300 K": 4e+20}, "seebeck_coefficient_at_that_power_factor_microvolt_per_K": {"300 K": 100}}, "gap_of_these_bands_eV": 0.82}, "structure": {"cell": {"a": 8.222, "b": 8.218, "c": 7.162, "beta": 124.41}, "sites": [["Ag", "4b", 0, 0.2248, 0], ["Hg", "2a", 0.5645, 0, 0.491], ["Ge", "2a", 1.0341, 0, 0.4804], ["Se", "2a", 0.6822, 0, 0.2178], ["Se", "4b", 0.1244, 0.2282, 0.7251], ["S", "2a", 0.1595, 0, 0.2761]], "relaxed_in": "r²SCAN+rVV10", "starting_structure": "a calculated one from the Open Quantum Materials Database"}, "ground_state": {"method": "r²SCAN+rVV10", "program": "dft", "energy_above_hull_meV_per_atom": 24, "magnetic_order": "none"}, "notes_on_the_results": {"notes": ["The bands are r²SCAN's, corrected by a fit to HSE06's own levels at 39 k-points. Near the edges the fit misses a point that is left out of it by about 6 meV, on average.", "The bands have a gap of 0.82 eV, against a gap of 0.31 eV in r²SCAN with spin–orbit coupling. HSE06 was made self-consistent on a thin k-mesh, which can widen a narrow gap by about 0.05 eV.", "Within 0.3 eV of their top, the valence bands have maxima at Γ (one valley), at the zone-boundary point k = (1, 0, −0.5) (one valley, 0.11 eV lower) and at a point near k = (0.03, 0, −0.05) (one valley, with one spin, 0.15 eV lower). Here k is in the reciprocal axes of the conventional cell. Valleys with a barrier of under 15 meV between them count as one. Where the coupling parts the spins, a valley that is named for a point may lie beside it.", "The undoped crystal's own electrons and holes change the coefficient by 10 μV/K or more up to 10¹⁸ per cm³ at 900 K, and the second set's often at heavier doping and lower temperature too. Those values hang on the gap, and on giving electrons and holes the same relaxation time.", "The undoped values hang on the gap, and the coefficient above all on the assumption that electrons and holes have the same relaxation time. At 600 K they hold only for a perfect crystal, since a real one's defects can outnumber so few carriers. At 300 K the gap is too wide for the sums to give them.", "The highest power factor is sought among the dopings of 10¹⁷ to 10²¹ per cm³ that give the coefficient the carriers' own sign, and leave the Fermi level within 0.5 eV of the gap. At 600 and 900 K it is still rising at one of those limits. At 300 K its coefficient is under 100 μV/K in size, so the carriers' own conduction of heat would leave a poor thermoelectric.", "The remaining notes are on the crystal's structure and ground state.", "The crystal's relaxation moved far from the starting structure."]}, "run_times": {"this_property": ["r²SCAN single point, 2 runs (8 atoms): 11 s (60 k-points) and 22 s (200 k-points) on 4 vCPUs (AMD EPYC).", "r²SCAN single point with band energies (8 atoms, 128 k-points, bands at 172 k-points): 17 s on 16 vCPUs (AMD EPYC).", "r²SCAN single point with band energies (8 atoms, 128 k-points, bands at 5 k-points): 13 s on 4 vCPUs (AMD EPYC).", "r²SCAN+SOC single point with band energies, 7 runs (8 atoms, 100 k-points): from 23 s (bands at 33 k-points) to 58 s (bands at 95 k-points) on 16 vCPUs (AMD EPYC), summing to 4.0 min.", "Gaussian-process model of a hybrid's correction to the bands, 3 runs: 2 s each on 4 vCPUs (AMD EPYC), summing to 6 s.", "HSE06+SOC single point with band energies, 2 runs (8 atoms, 16 k-points, light settings): 2.6 min (bands at 13 k-points) and 4.3 min (bands at 18 k-points) on 16 vCPUs (AMD EPYC).", "BoltzTraP2, band interpolation and Boltzmann transport (8 atoms, 10 bands, 341 irreducible k-points): 18 s on 4 vCPUs (AMD EPYC).", "BoltzTraP2, band interpolation and search for valleys (8 atoms, 10 bands, 341 irreducible k-points): 15 s on 4 vCPUs (AMD EPYC).", "Together these used 3.1 vCPU-hours."]}}